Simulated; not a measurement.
{"formula": "Sb2S3", "space_group": "Pnma", "property": "point defect", "of": {"defect": "O on S's site", "site": ["S", "4c", 0.2045, 0.25, 0.3091]}, "method": {"name": "HSE06 supercell at one k-point, with the atoms relaxed from where r²SCAN+rVV10 left them after a search in PBEsol, and corrected for its size, with r²SCAN+rVV10's changes of energy in a larger supercell of 120 atoms", "program": "VASP 6.6.1, with our DFT code for the band gap and the permittivities, and pydefect 0.10.1 for the correction", "known_error": "This sort of defect wasn't checked systematically, but donors' levels deeper than 0.1 eV were 0.3 eV from measured ones on average, and anion vacancies' 0.5 eV; those tests had no larger supercell and no relaxation in the hybrid."}, "notes": ["An electron that might trap itself beside it wasn't sought. Only the nearest neighbours are listed, so longer bonds may be left out. An element's sites are numbered in the order in which the structure lists them.", "The remaining notes are on the crystal's structure and ground state.", "The gap in r²SCAN+rVV10 is typically 20 to 30% too narrow, by our tests."], "caution": "Some of these results are doubtful; see the notes after them.", "values": {"host_band_gap_eV": 1.81, "stable_charges": null, "transition_levels": [{"charges": "+2/0", "above_valence_band_eV": null, "below_conduction_band_eV": null}, {"charges": "0/-2", "above_valence_band_eV": null, "below_conduction_band_eV": null}]}, "structure": {"cell": {"a": 11.479, "b": 3.842, "c": 11.215}, "sites": [["Sb", "4c", 0.0289, 0.25, 0.1732], ["Sb", "4c", 0.3526, 0.25, 0.965], ["S", "4c", 0.0496, 0.25, 0.6223], ["S", "4c", 0.2045, 0.25, 0.3091], ["S", "4c", 0.376, 0.25, 0.5608]], "relaxed_in": "r²SCAN+rVV10", "starting_structure": "a calculated one from the Materials Project"}, "ground_state": {"method": "r²SCAN+rVV10", "program": "our DFT code", "energy_above_hull_meV_per_atom": 0, "magnetic_order": "none"}, "notes_on_the_results": {"notes": ["Charges from +2 to −2 were calculated, in a supercell of 60 atoms whose images lie 11.2 Å apart. There, at one mean-value k-point, away from Γ, VASP relaxed 70 defect structures with PBEsol, and then, with r²SCAN+rVV10, the best at each charge that the defect held. A relaxation stops, often at its first step in the second functional, once it is predicted to gain under 4 meV more in the first or 8 meV in the second, and that gain is counted. One that runs out of steps may have up to 50 meV left. The size correction (after Kumagai and Oba) uses a static permittivity of 11 to 123 by axis. Each of three sites of S had its own search through the charges. The numbers here are for the site S2, on which the defect costs least in r²SCAN+rVV10, to within 0.1 eV, in mid-gap.", "VASP then relaxed the perfect cell and four of the defect's structures in HSE06, on the same lattice but without dispersion forces. The perfect cell's atoms moved by up to 0.05 Å, which gained 0.25 eV, and the defect's structures were given the same moves beforehand. The valence-band top is the perfect cell's highest level, moved by r²SCAN's step from its k-point to the true top. The gap of 1.81 eV is HSE06's by our DFT code on r²SCAN's structure, less the 0.01 eV by which relaxing narrowed it at the cell's k-point. These values leave out spin–orbit coupling, which narrows the ground state's gap by 0.05 eV.", "With r²SCAN+rVV10, VASP also relaxed the states that are stable or nearly so in a larger supercell, of 120 atoms whose images lie 16.0 Å apart, and corrected them likewise. That changed their energies by +0.08 eV at +2, −0.01 eV at 0, −0.02 eV at −1 and −0.02 eV at −2. HSE06 wasn't run in that cell, and its energies at those charges are given the same changes.", "As the Fermi level rises through the gap, the defect's charge seems to go from +2 to 0, then −2. (+2/0) isn't settled, and came out 0.07 eV above the valence-band top and 1.74 eV below the conduction-band bottom. It takes more than one electron at once (negative U), and there the charge +1 lies at most 0.07 eV higher (as 0 with a free hole). (0/−2) isn't settled: at a charge of −1, its hole might trap itself in so polar a crystal, and no distortion that would trap it was calculated. Whatever that state's energy, the charges 0 and −2 cross 1.71 eV above the valence-band top and 0.11 eV below the conduction-band bottom. The charge of 0 may not be stable at all, since the state at a charge of −1 may lie lower.", "Counting from the valence-band top, the study from r²SCAN+rVV10's energies, in HSE06's gap of 1.82 eV on r²SCAN's structure, has (0/−2) at 1.62 eV.", "At a charge of 0, it has 3 Sb at 2.02 to 2.80 Å, where S had 3 Sb at 2.49 to 2.66 Å, and lies 0.6 Å off the site. At a charge of −2, it has 3 Sb at 2.04 to 2.29 Å, where S had 3 Sb at 2.49 to 2.66 Å, and lies 0.8 Å off the site. At a charge of +2, it has 1 S at 1.66 Å and 3 Sb at 2.17 to 2.82 Å, where S had 3 Sb at 2.49 to 2.66 Å, and lies 1.4 Å off the site.", "In HSE06 some of the charge is in a band at a charge of −1, so that state is left out.", "The defect's own relaxation in HSE06 gained 0.07 eV at +2, 0.08 eV at 0 and 0.11 eV at −2.", "That near the valence-band top, and at so high a charge, (+2/0) may not lie in the gap at all, given the error of the correction for the cell's size.", "The levels on the other sites are only for information, and are from r²SCAN+rVV10's energies in the first supercell, counted from HSE06's valence-band top. On S1 it costs 0.01 eV more in mid-gap, and has (0/−2) unsettled at 1.44 eV. On S3 it costs 0.07 eV more in mid-gap, and has (+2/0) at 0.07 eV; (0/−2) at 1.40 eV. So a lower state on another site may have been missed.", "These further numbers aren't settled. A state at a charge of −1 isn't counted, since some of the charge is in a band. If it is counted, then by HSE06's own states, at +2, 0, −1 and −2, the metastable (−1/−2) lies 0.54 eV below the conduction-band bottom. The energy of so spread an electron depends on the cell. At its one k-point, the perfect crystal's lowest empty level lies 0.38 eV above the conduction-band bottom, and the electron gains up to 0.09 eV by exchange with itself.", "The remaining notes are on the crystal's structure and ground state.", "The crystal's relaxation began in space group Pmn2_1 with 20 atoms in the primitive cell, and ended within 0.03 Å of the higher symmetry of space group Pnma.", "Only estimates put some other structures of this formula higher, so one may still be lower. They rest partly on a stored DFT result in ABINIT's r²SCAN, shifted by a fit to the scale of our DFT code's r²SCAN+rVV10, and partly on a structure that a learned potential relaxed, and DFT didn't."]}, "run_times": {"this_property": ["Our DFT code, r²SCAN single point, 2 runs (20 atoms): 13 s (20 k-points) and 20 s (90 k-points) on 4 vCPUs (AMD EPYC).", "Our DFT code, r²SCAN single point with band energies (20 atoms, 20 k-points, bands at 59 k-points): 11 s on 16 vCPUs (AMD EPYC).", "Our DFT code, r²SCAN single point with band energies, 5 runs (20 atoms): from 13 s (20 k-points, bands at 4 k-points) to 18 s (48 k-points, bands at 4 k-points) on 4 vCPUs (AMD EPYC), summing to 80 s.", "Our DFT code, HSE06 single point with band energies (20 atoms, 32 k-points, bands at 2 k-points): 1.9 min on 32 vCPUs (AMD EPYC).", "Our DFT code, r²SCAN DFPT Γ-point phonons, permittivity and Born charges with their ground state (20 atoms, 32 k-points, 32-point k-mesh for the density and further k-points of its own for the field's response): 2.4 min on 16 vCPUs (AMD EPYC).", "Our DFT code, r²SCAN DFPT Γ-point phonons with their ground state (20 atoms, 126 k-points): 2.1 min on 16 vCPUs (AMD EPYC).", "pydefect, finite-size charge corrections, 81 runs: 2 to 7 s each on 4 vCPUs (AMD EPYC), summing to 3.4 min.", "Its runs, timed or not, include those on the perfect crystal, and the semilocal search for the defect's structures."]}}